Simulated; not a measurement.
{"formula": "CsNaZrTe3", "space_group": "Cmcm", "property": "orbital make-up of the electronic states", "method": {"name": "r²SCAN+rVV10, with Löwdin's projections of the states", "program": "our DFT code", "known_error": "In our tests on 61 crystals, our DFT code and VASP agreed within 0.05 eV on a centre and 1 point on a share nine times in ten, but another choice of orbitals often changes a share by 10 to 60% of itself, and typically moves a centre by 0.1 eV, or by 0.3 for an early metal's d and 0.7 for a metal's p."}, "notes": ["Our DFT code projects the states on free atoms' orbitals, made orthogonal by Löwdin's method, and our own script averages over energy, so counts and shares are approximate.", "A shell's centre is the mean energy of the middle 80% of its filled states, over all its element's atoms, and its marks are the means around their 10% and 90% points. Its count includes its share of the bonds, so a formally empty shell has one too.", "Energies are from the valence-band top, and states are counted down to −17 eV. A shell may have gaps between its marks, so its centre is a mean and needn't be a level. Weight in a distant band can pull a mark far out, and the centre too.", "The shares of the highest filled and the lowest empty state are means over any states that are degenerate with them. Those within 0.3 eV can differ, since a flatter band nearby can outweigh that state.", "The rest of the states lies in shells that aren't named, such as most elements' outer s, or in no orbital, as between the atoms. Most metals' empty p shells aren't projected on, so their neighbours' counts and shares take in part of that weight.", "The empty d shell of Cs isn't projected on, so the other atoms' shares take in part of that weight.", "These states are calculated without spin–orbit coupling, which would split Cs 5p and Te 5p.", "The remaining notes are on the crystal's structure and ground state.", "Without spin–orbit coupling, a narrow gap in r²SCAN+rVV10 of a compound of Sb, Te, Hg or Tl can be too wide as well as too narrow."], "structure": {"cell": {"a": 8.214, "b": 14.826, "c": 7.884}, "sites": [["Cs", "4c", 0, 0.2483, 0.25], ["Na", "4c", 0, 0.5652, 0.25], ["Zr", "4c", 0, 0.9456, 0.25], ["Te", "4c", 0, 0.7656, 0.25], ["Te", "8e", 0.2351, 0, 0]], "relaxed_in": "r²SCAN+rVV10", "starting_structure": "a calculated one from the Alexandria database"}, "values": {"filled_shells": {"Cs 5p": {"electrons_per_atom": 6.0, "centre_eV": -8.45, "lower_mark_eV": -8.5, "upper_mark_eV": -8.3}, "Zr 4d": {"electrons_per_atom": 2.8, "centre_eV": null, "lower_mark_eV": null, "upper_mark_eV": -1.0}, "Te 5s": {"electrons_per_atom": 1.8, "centre_eV": -10.11, "lower_mark_eV": -10.7, "upper_mark_eV": -9.4}, "Te 5p": {"electrons_per_atom": 4.8, "centre_eV": -1.58, "lower_mark_eV": -3.0, "upper_mark_eV": -0.4}}, "shares_within_0.3_eV_of_the_valence_band_top_percent": {"Te 5p": 95, "Zr 4d": 3, "the rest": 2}, "shares_within_0.3_eV_of_the_conduction_band_bottom_percent": {"Zr 4d": 81, "Te 5p": 8, "Te 5s": 1, "the rest": 9}, "shares_of_the_highest_filled_state_percent": {"Te 5p": 98, "Zr 4d": 1, "the rest": 1}, "shares_of_the_lowest_empty_state_percent": {"Zr 4d": 85, "Te 5p": 3, "the rest": 11}}, "ground_state": {"method": "r²SCAN+rVV10", "program": "our DFT code", "energy_above_hull_meV_per_atom": 52, "magnetic_order": "none"}, "notes_on_the_results": {"notes": ["Part of Zr 4d lies far down, among the s bands, which pull its lower mark down to −6.3 eV, and can pull its centre too, which comes out at −1.99 eV, so neither is given as a value.", "The highest energy at which Cs 5p holds most of the states is −8.26 eV, and the next band begins 4.50 eV above that."]}, "run_times": {"this_property": ["Our DFT code, r²SCAN+rVV10 single point with density of states (12 atoms, 4×4×4 k-mesh, 448-point k-mesh for the density of states): 53 s on 16 vCPUs (Intel Xeon)."]}}